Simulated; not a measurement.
{"formula": "ZrTi2Rh4As4", "space_group": "Pm", "property": "band gap", "method": {"name": "HSE06, without phonons or spin–orbit coupling", "program": "dft", "known_error": "In our tests HSE06 closed several narrow gaps, of up to 0.3 eV, and an optical one of 0.75 eV. A zero can also be false where the real crystal has a lower symmetry."}, "values": {"band_gap_eV": 0.0}, "structure": {"cell": {"a": 6.256, "b": 3.934, "c": 7.389, "beta": 90.68}, "sites": [["Zr", "1a", 0, 0, 0], ["Ti", "1b", 0.0681, 0.5, 0.6281], ["Ti", "1b", 0.5547, 0.5, 0.486], ["Rh", "1a", 0.3611, 0, 0.7414], ["Rh", "1a", 0.8771, 0, 0.3728], ["Rh", "1b", 0.1644, 0.5, 0.2592], ["Rh", "1b", 0.6851, 0.5, 0.8612], ["As", "1a", 0.2822, 0, 0.4159], ["As", "1a", 0.7626, 0, 0.6812], ["As", "1b", 0.3068, 0.5, 0.9429], ["As", "1b", 0.7579, 0.5, 0.1906]], "relaxed_in": "r²SCAN", "starting_structure": "a calculated one from the Open Quantum Materials Database"}, "ground_state": {"method": "r²SCAN", "program": "dft", "energy_above_hull_meV_per_atom": 108, "band_gap_eV": 0.0, "magnetic_order": "none"}, "run_times": {"this_property": ["HSE06 single point with band energies (11 atoms, 105 k-points, bands at 18 k-points): 1.9 min on 16 vCPUs (Intel Xeon)."]}}